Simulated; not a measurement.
{"formula": "Yb2Au3Sn2", "space_group": "R-3m", "property": "relaxed structure and formation energy", "method": {"name": "r²SCAN", "program": "our DFT code", "known_error": "On alloys and other crystals with few anions or none in our tests, it missed measured formation enthalpies by 0.05 eV per atom and volumes by 1.5% on average."}, "notes": ["The hull is built from a list of measured and predicted phases of these elements, in the same method. Most of those were relaxed by a learned potential and then loosely by DFT, which in a few left the potential's cell as it was.", "In our tests the cohesive energies of 22 transition metals missed by 0.4 eV per atom on average, and a compound carries its elements' errors in proportion.", "The states at the Fermi level are averaged over about 0.1 eV.", "A label such as Yb1 counts that element's sites, in the structure's order.", "The formation energy is relative to fcc Yb, fcc Au and grey Sn.", "Our list of phases has no other structure of this formula, so none was compared.", "r²SCAN binds trivalent Yb too weakly, by about 0.6 eV for each Yb atom beyond its usual error, and divalent YbCl₂ by 0.4, in our tests against measurement. It also puts Yb's filled 4f levels too high, which narrows the gap of a compound of divalent Yb or closes it. r²SCAN puts grey tin, the reference for Sn, about 0.1 eV per atom too far below white tin, the metal (against the real difference in Mehl et al., arXiv:2010.07168). So a metal's formation energy can be about 0.1 eV too high for each Sn atom, as our fit to measured intermetallics also finds, with a wide scatter. That changes its energy above the hull only where elemental Sn is a competing phase."], "values": {"formation_energy_eV_per_atom": -0.743, "energy_above_hull_meV_per_atom": 0, "cohesive_energy_eV_per_atom": 3.72, "band_gap_eV": 0.0, "states_at_fermi_level_per_eV_per_atom": 0.6, "unenhanced_sommerfeld_coefficient_mJ_per_K2_per_mol_of_atoms": 1.42, "density_g_per_cm3": 12.48, "volume_Å3_per_atom": 22.32, "magnetic_order": "none", "formation_energy_with_spin_orbit_eV_per_atom": -0.756, "band_gap_with_spin_orbit_eV": 0.0, "states_at_fermi_level_with_spin_orbit_per_eV_per_atom": null, "dimensions_of_bonding": 3, "is_polar": false, "nearest_neighbours_Å": {"Au–Sn": 2.78, "Yb–Au": 2.98}, "neighbours": {"Yb1": "6 Au at 3.21 Å, 6 Sn at 3.36 Å and 2 Yb at 3.67 Å", "Yb2": "8 Au (6 at 2.98 and 2 at 3.10 Å) and 6 Sn at 3.41 Å", "Yb3": "7 Au (3 at 2.98, 1 at 3.10 and 3 at 3.43 Å), 6 Sn (3 at 3.27 and 3 at 3.54 Å) and 1 Yb at 3.67 Å", "Au1 and Au3": "4 Sn at 2.87 to 3.11 Å, 4 Yb at 2.98 to 3.10 Å and 3 Au at 3.40 Å", "Au2": "4 Sn (3 at 2.78 and 1 at 3.56 Å) and 6 Yb (3 at 3.21 and 3 at 3.43 Å)", "Sn1": "7 Au (3 at 2.90, 3 at 2.98 and 1 at 3.11 Å) and 6 Yb (3 at 3.41 and 3 at 3.54 Å)", "Sn2": "5 Au (3 at 2.78, 1 at 2.87 and 1 at 3.56 Å) and 6 Yb (3 at 3.27 and 3 at 3.36 Å)"}, "lowest_mixture_of_other_formulas": [{"formula": "YbAuSn", "space_group": "Imm2", "share_of_atoms": 0.536, "formation_energy_eV_per_atom": -0.821, "structure_is_from": "the Materials Project"}, {"formula": "Yb3Au7Sn3", "space_group": "P6_3/m", "share_of_atoms": 0.464, "formation_energy_eV_per_atom": -0.63, "structure_is_by_analogy": true}], "energy_above_that_mixture_meV_per_atom": -11}, "measured": ["Measured at 294 K: a = 4.768 Å and c = 46.898 Å (Fornasini et al., Zeitschrift für Kristallographie - New Crystal Structures 225, 221, 2010; COD 8103051). The relaxed volume is 1.5% larger. In the measured cell, the relaxed fractional coordinates put every atom within 0.07 Å of its measured place.", "Measured: volume 21.99 Å³/atom (294 K, diffraction)."], "structure": {"cell": {"a": 4.784, "c": 47.297}, "sites": [["Yb", "3a", 0, 0, 0], ["Yb", "3b", 0, 0, 0.5], ["Yb", "6c", 0, 0, 0.0776], ["Au", "6c", 0, 0, 0.1431], ["Au", "6c", 0, 0, 0.2986], ["Au", "6c", 0, 0, 0.4344], ["Sn", "6c", 0, 0, 0.2088], ["Sn", "6c", 0, 0, 0.3738]], "relaxed_in": "r²SCAN", "before_relaxation": {"source": "a measured one from the Crystallography Open Database", "space_group": "R-3m", "cell": {"a": 4.768, "c": 46.898}, "sites": [["Yb", "3a", 0, 0, 0], ["Yb", "3b", 0, 0, 0.5], ["Yb", "6c", 0, 0, 0.077], ["Au", "6c", 0, 0, 0.1438], ["Au", "6c", 0, 0, 0.2973], ["Au", "6c", 0, 0, 0.4358], ["Sn", "6c", 0, 0, 0.2088], ["Sn", "6c", 0, 0, 0.3744]]}}, "notes_on_the_results": {"notes": ["DFT reaches this structure both by itself and after a learned potential has taken the relaxation's first steps. No distortion of lower symmetry was looked for, except any that an order of spins or orbitals brings, so the crystal may be unstable against one.", "The values with spin–orbit coupling rest on a further run, with no atom moved. All the others leave it out. In our tests on six compounds, our DFT code and VASP differed by 0.01 eV per atom on average in the coupling's effect on the formation energy. The states vary steeply with energy near the Fermi level, so their average can be far from the density at that level itself.", "The relaxed crystal is itself among the listed phases, one from the Materials Project, and the Materials Project or the COD lists a sample in its space group.", "No lower state came from starting with parallel or opposed spins."]}, "run_times": {"relaxation_and_ground_state": ["Our DFT code, r²SCAN single point, 2 runs (14 atoms, 49 k-points, spin-polarised): 2.2 to 2.7 min each on 16 vCPUs (AMD EPYC).", "Our DFT code, r²SCAN single point, 9 runs: from 38 s (14 atoms, 128 k-points, light settings) to 29 min (28 atoms, 64 k-points, spin-polarised, light settings) on 4 vCPUs, summing to 83 min.", "Our DFT code, r²SCAN single point, 2 runs (14 atoms, 121 k-points, spin-polarised, light settings): 12 to 31 s each on one H100 GPU.", "Our DFT code, r²SCAN relaxation, 4 runs (14 atoms): from 50 s (128 k-points, 2 steps) to 42 min (128 k-points, spin-polarised, 7 steps) on 4 vCPUs, summing to 60 min.", "Our DFT code, r²SCAN relaxation (14 atoms, 128 k-points, spin-polarised, 7 steps): 14 min on 16 vCPUs (AMD EPYC).", "Our DFT code, r²SCAN relaxation, with its SCF unconverged (14 atoms, 128 k-points, spin-polarised): 3.1 min on 16 vCPUs (Intel Xeon).", "Our DFT code, r²SCAN single point with band energies (14 atoms, 128 k-points, bands at 88 k-points): 51 s on 16 vCPUs (Intel Xeon).", "Our DFT code, r²SCAN single point with density of states (14 atoms, 100 k-points, 800-point k-mesh for the density of states): 55 s on 4 vCPUs (AMD EPYC 9R45).", "Our DFT code, r²SCAN+SOC single point with density of states (14 atoms, 100 k-points, 800-point k-mesh for the density of states): 14 min on 16 vCPUs (AMD EPYC).", "Together these used 19 vCPU-hours and 43 s of an H100."]}}